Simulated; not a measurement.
{"formula": "HgGa2Se2", "space_group": "R-3m", "property": "spin–orbit splittings at the band edges", "method": {"name": "r²SCAN with spin–orbit coupling", "program": "dft", "known_error": "In our tests on 11 semiconductors with no atom heavier than tellurium, r²SCAN's split-off energies were typically 5% under the measured ones (in Carrier and Wei, arXiv:cond-mat/0403409), while its gaps are usually too narrow, and its spin splittings have had only one test against measurement (Sakano et al., arXiv:1205.3005)."}, "notes": ["The bands, and so the gap, were made self-consistent with spin–orbit coupling, with no atom moved.", "The crystal has an inversion, which with time reversal keeps every level twofold, so no band's spins are split.", "Coordinates of k are in the reciprocal axes of the conventional cell.", "The remaining notes are on the crystal's structure and ground state.", "The gap in r²SCAN+rVV10 is typically 20 to 30% too narrow, by our tests."], "structure": {"cell": {"a": 3.741, "c": 32.622}, "sites": [["Hg", "3a", 0, 0, 0], ["Ga", "6c", 0, 0, 0.4628], ["Se", "6c", 0, 0, 0.2396]], "relaxed_in": "r²SCAN+rVV10", "starting_structure": "a calculated one from the Alexandria database"}, "values": {"r²SCAN_gap_without_the_coupling_eV": 1.5, "r²SCAN_gap_with_the_coupling_eV": 1.41, "valence_top_at": "Γ", "conduction_bottom_at": "zone-boundary point k = (0, 0.5, 1)", "valence_spin_splitting_meV": 0, "valence_spin_splitting_coefficient_α_eV_Å": 0, "conduction_spin_splitting_meV": 0, "conduction_spin_splitting_coefficient_α_eV_Å": 0}, "ground_state": {"method": "r²SCAN+rVV10", "program": "dft", "energy_above_hull_meV_per_atom": 48, "magnetic_order": "none"}, "notes_on_the_results": {"notes": ["Without the coupling, neither edge is a threefold level that lies clear of the other bands, so no split-off energy is given.", "The remaining notes are on the crystal's structure and ground state.", "The crystal's relaxation began in space group C2/m with 5 atoms in the primitive cell, and ended within 0.03 Å of the higher symmetry of space group R-3m."]}, "run_times": {"this_property": ["r²SCAN single point, 2 runs (5 atoms): 3 s (72 k-points) and 7 s (300 k-points) on 4 vCPUs (AMD EPYC).", "r²SCAN single point with band energies, 2 runs (5 atoms, 72 k-points): 5 s (bands at 26 k-points) and 7 s (bands at 146 k-points) on 4 vCPUs (AMD EPYC).", "r²SCAN+SOC single point with band energies (5 atoms, 72 k-points, with a search for the band edges): 99 s on 16 vCPUs (Intel Xeon).", "Together these used 28 vCPU-minutes."]}}